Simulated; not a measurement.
{"formula": "AcCoIrO6", "space_group": "P312", "property": "magnetic ordering temperature, exchange couplings and magnons", "method": {"name": "r²SCAN+U (U = 2.3 eV on Co) fit to collinear orders' energies, with a classical Monte Carlo", "program": "The DFT code and UppASD 6.0.2", "known_error": "On oxides and fluorides with a U it was mostly too low, and came within a quarter of the measured ordering temperature for 7 of 9 in our first test but only 1 of 11 in a second, where it gave 0.1 to 2 times the measured one, and it was far too high for a ferromagnetic iodide."}, "notes": ["These values belong to the calculated collinear order, which may well not be the real one, and another order would have others.", "The couplings are from the energies of collinear orders, with the relaxed crystal held. 16 runs were made, in cells of up to 36 atoms. The k-meshes have 36 to 108 points.", "The model leaves out anisotropy, which can hold a collinear order against a small gain.", "The Curie–Weiss temperature is much rougher than an ordering temperature, and can have the wrong sign where couplings compete.", "A coupling's neighbours are the number of such pairs that an atom of its first site has, on average.", "With the same couplings, quantum spins S would have mean-field and Curie–Weiss temperatures (S + 1)/S times as large as these classical ones.", "With a U the couplings and magnons may still be too strong. Classical spins order too low, which can hide that in the temperature.", "The values leave out spin–orbit coupling.", "The remaining notes are on the crystal's structure and ground state.", "The magnetic orders were compared without spin–orbit coupling, which is strong on Ir, and can change which is lowest.", "r²SCAN+U can choose the wrong magnetic order, or give one to a crystal that really has none."], "caution": "Some of these results are doubtful; see the notes after them.", "structure": {"cell": {"a": 5.078, "c": 5.385}, "sites": [["Co", "1a", 0, 0, 0], ["Ac", "1d", "1/3", "2/3", 0.5], ["Ir", "1e", "2/3", "1/3", 0], ["O", "6l", 0.3295, 0.0401, 0.8027]], "relaxed_in": "r²SCAN+U (U = 2.3 eV on Co)", "starting_structure": "a calculated one from the Alexandria database"}, "values": {"neel_temperature_K": null, "mean_field_temperature_K": null, "curie_weiss_temperature_K": -112, "model_keeps_the_order": false, "magnon_bandwidth_meV": null, "mean_spins_with_what_they_induce_μB": {"Ir": 3.0}, "chief_couplings": [{"pair": "Ir–Ir", "distance_Å": 5.08, "neighbours": 6, "spins": "parallel", "J_meV": -1.36}, {"pair": "Ir–Ir", "distance_Å": 5.38, "neighbours": 2, "spins": "opposed", "J_meV": -1.17}, {"pair": "Ir–Ir", "distance_Å": 7.4, "neighbours": 6, "spins": "opposed", "J_meV": -2.33}, {"pair": "Ir–Ir", "distance_Å": 7.4, "neighbours": 6, "spins": "opposed", "J_meV": -0.74}]}, "ground_state": {"method": "r²SCAN+U", "program": "dft", "energy_above_hull_meV_per_atom": 1, "magnetic_order": "antiferromagnetic"}, "notes_on_the_results": {"notes": ["They are fitted to E = −Σ J e·e over pairs of unit vectors, so a positive J favours parallel spins. There are 5 couplings, out to 8.8 Å, which take in those of longer bonds. Of the couplings, 1 is too small to tell from none, and taken as none. The fit misses the energies by 0.23 meV per spin, where those energies span 21 meV per spin. So large a misfit could hide weak couplings that matter, so the results are rough.", "All of one atom's couplings add up to: Ir +12.6 meV. In such a sum each counts as positive where it favours this order. In the model, parallel spins lie 21 meV per spin above this order, with the structure held.", "Cooled in UppASD, the model ends in a spiral or canted state, 1.1 meV per spin below this order. That gain is 15.1% of the cooled state's energy. In that state the Ir–Ir pairs at 5.08 Å that are parallel in this order have a mean cosine of −0.50, and the Ir–Ir pairs at 7.40 Å that are opposed in this order have a mean cosine of −0.31.", "In a classical Monte Carlo (UppASD) the cooled state orders at 42 K, against 57 K in mean field. Since that state isn't the collinear order that was calculated, neither of its temperatures is given as a value.", "The remaining notes are on the crystal's structure and ground state.", "The crystal has moments on Ir, which has no U, and in our tests on such compounds the gap in r²SCAN+U was typically a third of HSE06's."]}, "run_times": {"this_property": ["r²SCAN+U single point, 2 runs (18 atoms, 108 k-points, spin-polarised): 59 to 85 s each on 4 vCPUs (Intel Xeon).", "r²SCAN+U single point, 14 runs (spin-polarised): from 46 s (18 atoms, 72 k-points) to 3.4 min (36 atoms, 36 k-points) on 16 vCPUs, summing to 28 min.", "UppASD, classical Heisenberg Monte Carlo temperature scan with the model's ground state (2 spins and 20 couplings per cell, supercells of some thousands of spins): 29 s on 16 vCPUs (Intel Xeon).", "Together these used 7.8 vCPU-hours."]}}